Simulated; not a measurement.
{"formula": "CaZn2As2", "space_group": "P-3m1", "property": "point defect", "of": {"defect": "Yb on Ca's site"}, "method": {"name": "HSE06 supercell at one k-point, with the atoms held where r²SCAN left them after a search in PBEsol, and corrected for its size", "program": "VASP 6.6.1, with our DFT code for the band gap and the permittivities, and pydefect 0.10.1 for the correction", "known_error": "Levels of a 4f shell weren't checked against measurement, but in r²SCAN Eu's lay 1.1 and 2.9 eV nearer the valence band, in two crystals, than an empirical model of spectra puts them; it binds localised holes less deeply than our study in r²SCAN, by up to 2 eV in the widest gaps."}, "notes": ["Charges from +2 to −2 were calculated, in a supercell of 50 atoms whose images lie 10.0 Å apart. There, at one mean-value k-point, away from Γ, VASP relaxed 15 defect structures with PBEsol, and then, with r²SCAN, the best at each charge that the defect held. A relaxation stops, often at its first step in the second functional, once it is predicted to gain under 4 meV more in the first or 8 meV in the second, and that gain is counted. One that runs out of steps may have up to 50 meV left. The size correction (after Kumagai and Oba) uses a static permittivity of 18 to 21 by axis.", "An electron that might trap itself beside it wasn't sought."], "caution": "Some of these results are doubtful; see the notes after them.", "structure": {"cell": {"a": 4.146, "c": 6.99}, "sites": [["Ca", "1a", 0, 0, 0], ["Zn", "2d", "1/3", "2/3", 0.3691], ["As", "2d", "1/3", "2/3", 0.7404]], "relaxed_in": "r²SCAN", "starting_structure": "a measured one from the Crystallography Open Database"}, "values": {"stable_charges": null, "transition_levels": null}, "ground_state": {"method": "r²SCAN", "program": "our DFT code", "energy_above_hull_meV_per_atom": 0, "magnetic_order": "none"}, "notes_on_the_results": {"notes": ["VASP then ran HSE06 on two of the defect's structures and on the perfect cell, with the atoms held. Those are the states that were stable in r²SCAN or might become so, with any other spin that lay lowest in PBEsol but that neither of the two could hold, and the hybrid hasn't tested any other charge. The valence-band top is the perfect cell's highest level, moved by r²SCAN's step from its k-point to the true top, and the gap of 1.3 eV is HSE06's by our DFT code.", "Its levels in HSE06 aren't settled, since not every run finished soundly.", "Counting from the valence-band top, the study from r²SCAN's energies, in the same gap, has (+1/0) at 0.82 eV. That study's energy at a charge of +1 isn't plain r²SCAN's, whose self-interaction tends to spread a carrier. The trapped hole's energy is taken from its orbital, as calculated in the same structure without that carrier.", "These further numbers aren't settled. HSE06 has only a state at a charge of 0, and so no level.", "The remaining notes are on the crystal's structure and ground state.", "At its size, the gap in r²SCAN is typically 20 to 40% too narrow, by our tests, and can be under half the real one."]}, "run_times": {"this_property": ["Our DFT code, r²SCAN single point (5 atoms, 144 k-points): 6 s on 4 vCPUs (AMD EPYC).", "Our DFT code, HSE06 single point with band energies (5 atoms, 196 k-points, bands at 1 k-point): 22 s on 16 vCPUs (AMD EPYC).", "Our DFT code, r²SCAN single point with band energies (5 atoms, 240 k-points, bands at 4 k-points): 5 s on 4 vCPUs (AMD EPYC).", "Our DFT code, r²SCAN DFPT Γ-point phonons, permittivity and Born charges with their ground state (5 atoms, 243 k-points, 1,125-point k-mesh for the density and further k-points of its own for the field's response): 39 s on 16 vCPUs (AMD EPYC).", "pydefect, finite-size charge corrections, 16 runs: 2 to 5 s each on 4 vCPUs (AMD EPYC), summing to 39 s.", "Its runs, timed or not, include those on the perfect crystal, and the semilocal search for the defect's structures."]}}